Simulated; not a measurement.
{"formula": "Tl2ZrI4Cl2", "space_group": "C2/m", "property": "band gap", "method": {"name": "HSE06, without phonons or spin–orbit coupling, but for the values that name the coupling", "program": "dft", "known_error": "In our tests on 150 semiconductors to which it gave 1 to 4 eV, HSE06 missed the measured gap by 0.3 eV on average, and was up to about 1 eV too narrow in ionic ones."}, "notes": ["The change that spin–orbit coupling makes to the gap is from HSE06 made self-consistent with it.", "In our tests on five halides of Tl or Pb, HSE06's gap with the coupling was 0.4 to 1.0 eV narrower than the measured one."], "caution": "The crystal's structure or ground state is in some doubt; see the notes after the results.", "values": {"band_gap_eV": 2.53, "gap_type": "direct", "valence_top_at": "Γ", "conduction_bottom_at": "Γ", "least_direct_gap_eV": 2.53, "band_gap_with_spin_orbit_eV": 2.43, "least_direct_gap_with_spin_orbit_eV": 2.43}, "structure": {"cell": {"a": 12.592, "b": 8.098, "c": 8.09, "beta": 130.46}, "sites": [["Tl", "4i", 0.2514, 0, 0.7941], ["Zr", "2a", 0, 0, 0], ["I", "8j", 0.0309, 0.2503, 0.2804], ["Cl", "4i", 0.25, 0, 0.2036]], "relaxed_in": "r²SCAN+rVV10", "starting_structure": "a calculated one from the Alexandria database"}, "ground_state": {"method": "r²SCAN+rVV10", "program": "dft", "energy_above_hull_meV_per_atom": 10, "band_gap_eV": 1.96, "band_gap_with_spin_orbit_eV": 1.88, "magnetic_order": "none"}, "notes_on_the_results": {"notes": ["The remaining notes are on the crystal's structure and ground state.", "The crystal's relaxation moved far from the starting structure."]}, "run_times": {"this_property": ["HSE06 single point with band energies, 2 runs (9 atoms): 8 s (16 k-points, bands at 1 k-point) and 26 s (3×3×3 k-mesh, bands at 5 k-points) on 16 vCPUs.", "HSE06+SOC single point with band energies (9 atoms, 16 k-points, bands at 1 k-point): 38 s on 16 vCPUs (AMD EPYC).", "Together these used 19 vCPU-minutes."]}}